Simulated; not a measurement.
{"formula": "Hf5Fe4Pt", "space_group": "P4/mmm", "property": "electric field gradients and quadrupole couplings", "method": {"name": "r²SCAN", "program": "dft", "known_error": "These runs use the DFT code's usual PAW data, as the ground state did."}, "notes": ["The gradients are for atoms at rest. Vzz is the tensor's principal value of largest size. A coupling is the size of eQVzz/h, for the isotope's tabulated quadrupole moment Q (Stone, IAEA, INDC(NDS)-0833, 2021). A site's number counts its element's sites in the structure's order.", "Spin–orbit coupling is left out, which can move the gradients at and beside Hf and Pt. In our tests it moved some heavy elements' by next to nothing, and Bi's in Bi₂Se₃ by over half.", "We haven't compared a gradient at Pt with measurement, so the known error doesn't cover it.", "The gradients are those of the magnetic state, whose order, uneven filling of the orbitals or slight distortion can give a site a gradient or an asymmetry that the structure's symmetry forbids. Where it makes a site's atoms differ, the largest is given. An NQR line leaves out the hyperfine field of that order, which would split it.", "The remaining notes are on the crystal's structure and ground state.", "r²SCAN puts the magnetic metals Cr, Fe and Co too low in energy beside many of their compounds, so one that has been made can seem unstable, most of all where that element is among its competing phases.", "r²SCAN can give a metal moments that are too large, or that the real one lacks, and can choose the wrong order."], "caution": "Some of these results are doubtful; see the notes after them.", "values": {"sites": {"Hf1": {"Vzz_1e21_V_per_m2": 3.33, "asymmetry": 0.07, "isotope": "177Hf", "quadrupole_coupling_size_MHz": 271, "highest_NQR_line_MHz": 58.1}, "Hf2": {"Vzz_1e21_V_per_m2": 3.57, "asymmetry": 0.23, "isotope": "177Hf", "quadrupole_coupling_size_MHz": 291, "highest_NQR_line_MHz": 62.0}, "Hf3": {"Vzz_1e21_V_per_m2": 3.62, "asymmetry": 0.64, "isotope": "177Hf", "quadrupole_coupling_size_MHz": 295, "highest_NQR_line_MHz": 60.5}, "Fe1": {"Vzz_1e21_V_per_m2": null}, "Fe2": {"Vzz_1e21_V_per_m2": 1.05, "asymmetry": 0.07}, "Pt": {"Vzz_1e21_V_per_m2": -12.2, "asymmetry": 0.1, "Vzz_axis": "along c"}}}, "structure": {"cell": {"a": 3.179, "c": 15.963}, "sites": [["Hf", "1a", 0, 0, 0], ["Hf", "2g", 0, 0, 0.1952], ["Hf", "2g", 0, 0, 0.3909], ["Fe", "2h", 0.5, 0.5, 0.0989], ["Fe", "2h", 0.5, 0.5, 0.2985], ["Pt", "1d", 0.5, 0.5, 0.5]], "relaxed_in": "r²SCAN", "starting_structure": "a calculated one from the Alexandria database"}, "ground_state": {"method": "r²SCAN", "program": "dft", "energy_above_hull_meV_per_atom": 87, "magnetic_order": "antiferromagnetic"}, "notes_on_the_results": {"notes": ["In 10²¹ V/m², Vzz comes out as +0.55 (asymmetry 0.47) at Fe1. That isn't given as a value, since it changes much with the k-points.", "At Pt, a coarser mesh of k-points changes the gradient by 7%.", "By Löwdin's projections in the DFT code, Pt's d orbitals hold 8.90 electrons, and dxy + dx²−y² − (dxz + dyz)/2 − dz² is +0.08, with z along the axis of Vzz. These counts move charge from anions to cations, so they compare only between sites with like neighbours, and to about 0.03 electron. A positive imbalance makes Vzz more positive, but uneven p orbitals, which aren't counted, often outweigh it.", "The gradient at Pt is what is left of large parts that cancel.", "At Hf1, Hf2, Hf3 and Fe2, a coarser mesh of k-points may change the gradient by up to a quarter, or by 0.04 × 10²¹ V/m² where it is small.", "The remaining notes are on the crystal's structure and ground state.", "In its magnetic order, a distortion strains the crystal by up to 0.9%, which is averaged out in the structure that is given."]}, "run_times": {"this_property": ["r²SCAN single point with electric field gradients (20 atoms, 588 k-points, spin-polarised): 8.5 min on 16 vCPUs (Intel Xeon).", "r²SCAN single point with electric field gradients on a coarser k-mesh as a check (20 atoms, 256 k-points, spin-polarised): 5.1 min on 16 vCPUs (Intel Xeon).", "r²SCAN single point (20 atoms, 256 k-points, spin-polarised): 1.7 min on 16 vCPUs (AMD EPYC).", "Together these used 4.1 vCPU-hours."]}}